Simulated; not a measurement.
{"formula": "Li3Bi2ScS6", "space_group": "C2/m", "property": "electric field gradients and quadrupole couplings", "method": {"name": "r²SCAN", "program": "dft", "known_error": "In our tests on 74 crystals, 83 quadrupole couplings of various elements lay typically 10% from the measured ones, and within 25% four times in five, though small ones can be far off."}, "notes": ["The gradients are for atoms at rest. Vzz is the tensor's principal value of largest size. A coupling is the size of eQVzz/h, for the isotope's tabulated quadrupole moment Q (Stone, IAEA, INDC(NDS)-0833, 2021, and for Bi arXiv:2503.19488). A site's number counts its element's sites in the structure's order. The gradients are calculated with harder PAW data than usual, which can change the gradients at elements other than Bi by about a tenth.", "Spin–orbit coupling is left out, which can move the gradients at and beside Bi. In our tests it moved some heavy elements' by next to nothing, and Bi's in Bi₂Se₃ by over half.", "The remaining notes are on the crystal's structure and ground state.", "Without spin–orbit coupling, the gap in r²SCAN of a compound of Pb, Bi or Po can be far wider than the real one, as it is in PbTe and Bi₂Te₃.", "With spin–orbit coupling a gap in r²SCAN is usually too narrow, so it needn't be nearer the real one than the gap without."], "caution": "Some of these results are doubtful; see the notes after them.", "structure": {"cell": {"a": 6.746, "b": 11.701, "c": 6.603, "beta": 109.94}, "sites": [["Li", "2a", 0, 0, 0], ["Li", "4g", 0, 0.334, 0], ["Bi", "4h", 0, 0.1666, 0.5], ["Sc", "2d", 0, 0.5, 0.5], ["S", "4i", 0.2702, 0, 0.7489], ["S", "8j", 0.2409, 0.3437, 0.7528]], "relaxed_in": "r²SCAN", "starting_structure": "a calculated one from the Alexandria database"}, "values": {"sites": {"Li1": {"Vzz_1e21_V_per_m2": 0.056, "asymmetry": 0.17, "isotope": "7Li", "quadrupole_coupling_size_MHz": 0.054, "highest_NQR_line_MHz": 0.027}, "Li2": {"Vzz_1e21_V_per_m2": -0.028, "asymmetry": 0.89, "isotope": "7Li", "quadrupole_coupling_size_MHz": 0.027, "highest_NQR_line_MHz": 0.015}, "Bi": {"Vzz_1e21_V_per_m2": 1.55, "asymmetry": 0.33, "Vzz_axis": "at 63° to its shortest bond (to S)", "isotope": "209Bi", "quadrupole_coupling_size_MHz": 15.8, "highest_NQR_line_MHz": 2.61}, "Sc": {"Vzz_1e21_V_per_m2": -0.35, "asymmetry": 0.62, "isotope": "45Sc", "quadrupole_coupling_size_MHz": 1.84, "highest_NQR_line_MHz": 0.379}, "S1": {"Vzz_1e21_V_per_m2": -4.68, "asymmetry": 0.13, "isotope": "33S", "quadrupole_coupling_size_MHz": 7.86, "highest_NQR_line_MHz": 3.94}, "S2": {"Vzz_1e21_V_per_m2": -4.38, "asymmetry": 0.22, "isotope": "33S", "quadrupole_coupling_size_MHz": 7.34, "highest_NQR_line_MHz": 3.7}}}, "ground_state": {"method": "r²SCAN", "program": "dft", "energy_above_hull_meV_per_atom": 15, "magnetic_order": "none"}, "notes_on_the_results": {"notes": ["By Löwdin's projections, Bi's p orbital along the axis of Vzz holds 0.71 electrons, and the two across it 0.71 each on average. These counts move charge from anions to cations, so they compare only between sites with like neighbours, and to about 0.03 electron. In our tests an imbalance of under 0.2 electron followed the gradient poorly.", "Where the asymmetry is near 1, Vzz's sign and axis say little."]}, "run_times": {"this_property": ["r²SCAN single point with electric field gradients (12 atoms, 180 k-points, 800 eV cutoff): 57 s on 4 vCPUs (Intel Xeon).", "r²SCAN single point (12 atoms, 180 k-points): 31 s on 4 vCPUs (Intel Xeon).", "Together these used 5.9 vCPU-minutes."]}}